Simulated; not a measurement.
{"material": "amorphous Si₉₀C₁₀ at 2.368 g/cm³", "nominal_atomic_percent": {"C": 10.0, "Si": 90.0}, "how_its_cells_were_made": "Learned potentials (NEPs) cooled 6 melts of about 100 atoms (starting temperature 2600 to 3100 K) at 6 to 27 K/ps, at the stated density. Of several coolings of each, the amorphous one of lowest energy was annealed by the learned potential PET-MAD. The amorphous ones were 2 from NEP89 and 4 from the NEP fitted to PBEsol. VASP, in r²SCAN+rVV10 without spin, then relaxed each glass's atoms at 0 K. Springs hindered gas molecules from forming while it was hot. The density is an input. So fast a quench leaves far more dangling bonds than a real film has, and the composition may really crystallise or unmix.", "cells": 6, "density": {"method": "It's an input.", "g_per_cm3": 2.37}, "pressure": {"method": "The static pressure at that density, in r²SCAN+rVV10 by our DFT code.", "known_error": "It was within 1.5 GPa of VASP's in 19 films. It depends on the quench, and isn't a prediction of a deposited film's stress.", "gpa": -1.2}, "thermal_conductivity": {"method": "Calculated by the harmonic theory of Allen and Feldman, in r²SCAN+rVV10 without spin, by our plane-wave PAW DFT code. That relaxed each cell's atoms again at its volume, to 0.003 eV/Å, and found its force constants by perturbation theory, at 500 eV and the k-point (¼, ¼, ¼). They were interpolated to 4×4×4 wavevectors, with the long-ranged forces of the Born charges. Those forces are left out in cells 4, 5 and 6, where the filled and empty levels at that k-point, which may be a defect's, lie within 0.5 eV, and the levels there are smeared by 0.05 eV. A mode's diffusivity sums its couplings to the others by the heat flux, and we gave that sum's delta function a Gaussian's standard deviation of 1.2 meV, which is four spacings of the lower half of the modes. The modes have Bose–Einstein statistics, and the structure is frozen at every temperature. Anharmonicity, the long free paths of sound waves, any electrons' heat and a film's interfaces are left out.", "known_error": "It failed its check, and can read far too low. For 17 films of silicon nitride, silicon and carbon at room temperature, it gave a median 0.7 of the measured value, and 0.4 to 1.0 for eight in ten. It told them apart no better than one constant does. Hydrogenated silicon came out at a third of the measured value, and a bulk diamond-like carbon at under a tenth. Three carbon films read 0.8 to 1.5 at room temperature, and 0.4 to 0.9 at 100 K.", "numerical_tests": "In tests on ten networks' cells, more k-points moved the value at 300 K by 1% or less, and the Born charges' forces by up to 3%. Twice the atoms raised silicon's by 11%. VASP's force constants, with our own sum, agreed within about 1% in one cell.", "cautions": ["Some of these results are doubtful; see the notes after them."], "at_300_k_w_per_m_k": 0.792, "its_standard_error_over_the_cells": 0.01, "by_cell_at_300_k_w_per_m_k": {"1": 0.78, "2": 0.766, "3": 0.845, "4": 0.806, "5": 0.775, "6": 0.778}, "thermal_diffusivity_at_300_k_mm2_per_s": 0.458, "by_temperature_w_per_m_k": {"100 K": 0.455, "150 K": 0.612, "200 K": 0.703, "250 K": 0.758, "300 K": 0.792, "400 K": 0.829, "500 K": 0.848, "600 K": 0.859}, "notes_on_the_results": {"cautions": ["In cells 1, 2, 3, 4 and 6, halving or doubling the Gaussian changes the value at 300 K by 11 to 14%.", "In every cell, halving or doubling the Gaussian changes the value at 100 K by 16 to 22%."]}}, "minimum_thermal_conductivity": {"method": "Cahill and Pohl's formula, for comparison, with the speeds of sound from Voigt's averages of VASP's r²SCAN+rVV10 elastic constants. For those a learned potential proposed how the ions follow a strain.", "known_error": "For 17 films, the value at 300 K was a median 0.75 of the measured one, and 0.55 to 1.5 for eight in ten. It told them apart no better than one constant does.", "longitudinal_and_transverse_speeds_km_per_s": [8.12, 4.77], "at_300_k_w_per_m_k": 1.1, "at_high_temperature_w_per_m_k": 1.4}, "thermodynamics": {"method": "Our harmonic sums over the same r²SCAN+rVV10 modes of our DFT code, at constant volume.", "known_error": "They weren't checked against measurements. They leave out anharmonicity, expansion, the glass transition and the configurational entropy.", "heat_capacity_j_per_g_k": {"100 K": 0.277, "150 K": 0.447, "200 K": 0.576, "250 K": 0.667, "300 K": 0.731, "400 K": 0.809, "500 K": 0.851, "600 K": 0.877}, "vibrational_entropy_at_300_k_j_per_k_and_mole_of_atoms": 18.8, "zero_point_energy_mev_per_atom": 65.6}, "vibrations": {"method": "Our sums over the same harmonic r²SCAN+rVV10 modes and Allen–Feldman diffusivities of our DFT code, with the cells pooled. A participation ratio is 1 where all atoms share a mode's energy equally.", "known_error": "They weren't checked against measurements. In four cells of various glasses, VASP's wavenumbers agreed within about 5 cm⁻¹ (root mean square). So small a cell describes the lowest band poorly, and overstates a localised mode's participation ratio.", "columns": ["per cent of the modes", "their mean diffusivity in mm²/s", "per cent of the conductivity at 300 K", "their mean participation ratio at Γ", "per cent of the infrared intensity at Γ, by the Born charges of cells 1, 2 and 3"], "by_wavenumber_per_cm": {"0 to 100": [3.1, 2.047, 17.5, 0.36, 0.3], "100 to 200": [24.5, 0.593, 39.2, 0.52, 1.6], "200 to 300": [13.7, 0.623, 21.4, 0.47, 2.3], "300 to 400": [17.6, 0.366, 14.5, 0.46, 3.6], "400 to 500": [24.9, 0.14, 6.8, 0.36, 5.1], "500 to 600": [7.6, 0.039, 0.5, 0.14, 5.3], "600 to 700": [3.2, 0.013, 0.1, 0.04, 23.0], "700 to 800": [3.9, 0.014, 0.1, 0.04, 40.1], "800 to 900": [1.3, 0.005, 0.0, 0.02, 15.3], "900 to 1000": [0.2, 0.001, 0.0, 0.02, 1.7], "1000 to 1100": [0.1, 0.001, 0.0, 0.01, 1.6], "1300 to 1400": [0.1, 0.0, 0.0, 0.02, 0.0], "1400 to 1500": [0.1, 0.0, 0.0, 0.02, 0.3]}}, "dielectric_response": {"method": "Perturbation theory in r²SCAN+rVV10 by our DFT code, on a shifted 2×2×2 mesh, with the ions' part from the harmonic modes at Γ. One soft mode can dominate that part in a cell, so these are medians over cells 1, 2 and 3.", "known_error": "These weren't checked against measurements, and defect levels in a quenched cell's gap can inflate them. In 16 cells the electronic constant was a median 7% above that of a method in VASP, and the static one 11%.", "electronic_dielectric_constant": 17.1, "static_dielectric_constant": 18.3, "mean_born_charges_e": {"C": -3.23, "Si": 0.36}}, "run_times": ["r²SCAN+rVV10 relaxation, perturbation theory with a field and Allen–Feldman sums in our DFT code, 3 runs (100 atoms): 831 to 859 s each on 16 vCPUs (AMD EPYC).", "r²SCAN+rVV10 relaxation, perturbation theory and Allen–Feldman sums in our DFT code, 3 runs (100 atoms): 476 to 699 s each on 16 vCPUs (AMD EPYC)."]}